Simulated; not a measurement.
{"formula": "LiLu2IrO6", "space_group": "P2_1/c", "property": "Bader charges", "method": {"name": "r²SCAN, with Bader's analysis of the density", "program": "our DFT code", "known_error": "In our tests on over 100 crystals, our DFT code's and VASP's mean charges of an element differed by 0.01 e in the median, and by about 0.3 e at most, in perchlorates, where our DFT code's match a calculation with all the electrons."}, "notes": ["Sites are numbered by element in the order of the structure's list, and are given only where an element's atoms differ by 0.05 e or more.", "A Bader charge is not an oxidation state: in a salt it's usually smaller, and in an alloy it also counts how the atoms share the space.", "Our own script averages the atoms' charges, and gives any maximum of the density on a bond between two like atoms of a non-metal or metalloid to those atoms.", "The values leave out spin–orbit coupling.", "The remaining notes are on the crystal's structure and ground state.", "The magnetic orders were compared without spin–orbit coupling, which is strong on Ir, and can change which is lowest.", "r²SCAN can choose the wrong magnetic order, or give one to a crystal that really has none."], "caution": "The crystal's structure or ground state is in some doubt; see the notes after the results.", "values": {"mean_charges_e": {"Li": 0.9, "Lu": 2.22, "Ir": 1.95, "O": -1.22}, "charges_of_unlike_sites_e": {"O1": -1.24, "O2": -1.19, "O3": -1.22}, "mean_basin_volumes_Å3": {"Li": 2.8, "Lu": 11.5, "Ir": 10.9, "O": 12.1}}, "structure": {"cell": {"a": 5.189, "b": 5.559, "c": 8.995, "beta": 122.58}, "sites": [["Li", "2a", 0, 0, 0], ["Lu", "4e", 0.2166, 0.0806, 0.7418], ["Ir", "2d", 0.5, 0, 0.5], ["O", "4e", 0.1281, 0.1866, 0.4398], ["O", "4e", 0.2636, 0.7073, 0.4314], ["O", "4e", 0.384, 0.0506, 0.2527]], "relaxed_in": "r²SCAN", "starting_structure": "a calculated one from the Open Quantum Materials Database"}, "ground_state": {"method": "r²SCAN", "program": "our DFT code", "energy_above_hull_meV_per_atom": 24, "magnetic_order": "antiferromagnetic"}, "notes_on_the_results": {"notes": ["The remaining notes are on the crystal's structure and ground state.", "The ground state's band edges weren't searched for again with spin–orbit coupling, so its gap with that may be too wide.", "Without a U, the gap in r²SCAN of a compound with moments on an open d shell can be several times too narrow.", "By the formula's charges, its Ir has four 5d electrons, and in an octahedron spin–orbit coupling usually leaves such an ion with no moment (J = 0). So the real crystal may well have no moments on Ir, and no order of them. In our tests K₂OsBr₆ and Ba₂YIrO₆ kept their moments even with the coupling, though both are really non-magnetic (Warzanowski et al., doi:10.1103/PhysRevB.108.125120, 2023; and Hammerath et al., arXiv:1707.06027, 2017)."]}, "run_times": {"this_property": ["Our DFT code, r²SCAN single point with Bader charges (40 atoms, 240 k-points, spin-polarised): 5.7 min on 16 vCPUs (Intel Xeon)."]}}